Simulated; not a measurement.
{"title": "AsH₂C(CH₃)₃(g) + CH₃* → AsHC(CH₃)₃* + CH₄(g), at a surface Al atom on AlSb(110)", "sort": "exchange with a surface group", "process": "epitaxy on AlSb from the vapour, or its doping, pretreatment or contamination", "equation": "AsH₂C(CH₃)₃(g) + CH₃* → AsHC(CH₃)₃* + CH₄(g)", "surface": "AlSb(110): unreconstructed, and the face of cleavage rather than the usual one of growth. It is clean but for the reacting site. The site is two bonded surface atoms (Al and Sb), of which the first bears CH₃ and the second H. The step takes place at the first of those two atoms. In the equation, * marks a group on the surface.", "molecules": ["tert-butylarsine"], "series": [{"series": "exchange with a surface group, as the crystal changes (reaction: AsH₂C(CH₃)₃(g) + CH₃* → AsHC(CH₃)₃* + CH₄(g); face: (110); cover of the other sites: none; other atom's group: H)", "what_changes": "the crystal", "here": "AlSb, at a surface Al atom"}, {"series": "exchange with a surface group, as the reaction changes (crystal: AlSb; face: (110); cover of the other sites: none; other atom's group: H; at a surface Al atom)", "what_changes": "the reaction", "here": "AsH₂C(CH₃)₃(g) + CH₃* → AsHC(CH₃)₃* + CH₄(g)"}], "method": {"slab": "The slab has 5 atomic layers, and was built at the bulk's r²SCAN+rVV10 lattice constants. Its lowest layer is held, as is the underside's ending of H. The top's reconstruction and cover were chosen, and weren't tested against others. For this record DFT relaxed all but the 24 held atoms of the slab's 77 (Al₃₀Sb₃₀CH₁₆), in a periodic cell of 13.06 by 12.32 Å at 90° (1.61 nm²) that is 30 Å high.", "dft": "Plane-wave PAW DFT in our DFT code, with a cutoff of 510 eV (around which the plane waves fade out), a 2×2 mesh of k-points shifted from Γ by 0.5 and 0.5 of a step, Gaussian smearing of 0.02 eV and a dipole correction. Each gas is one molecule in a box, at the same cutoff. Structures were converged on r²SCAN+rVV10's own forces, to 0.03 eV/Å unless a doubt says otherwise, by our optimiser, in which a learned potential only chooses the next point. Each energy is then a single point with a search for lower electronic states, magnetic ones included. The values in HSE06-D3(BJ), rev-vdW-DF2, RPBE and ωB97M-V are such single points on r²SCAN+rVV10's structures, and not those methods' own minima or saddles. RPBE has no dispersion term, so can put a state that dispersion binds, as it does a large adsorbed molecule, far too high.", "search": "Paths were searched with the potential PET-MAD (PET-MAD-S 1.6, learned from r²SCAN without spin), with D3(BJ) added. From 1 choice of reacting atoms it relaxed 127 poses with the bonds half made, tried to climb from 17 of them to saddles, and drove the bonds from 10 other starts, and found 10 paths, repeats included. 3 of the lowest paths were then tried in DFT. The record gives one that runs downhill from the gas if there is one, and otherwise the lowest, preferring those without side reactions. Each saddle has a negative curvature in DFT, and was followed down on both sides. A lower path, or another reaction altogether, may exist. Any barrier between the gas and the path's start wasn't searched for in DFT.", "zero_point_terms": "They are harmonic, from the vibrations of 13 atoms at and around the reacting bonds, with all the others held. Each is for r²SCAN+rVV10's own states, and needn't suit a method whose value is between others. None is given for a value whose free molecule isn't wholly among those atoms.", "warnings": "The optimiser's points go through the program's interface for dynamics, which can warn of a trajectory's energy whenever the search jumps to an unrelated structure. A real change of electronic state at a given structure shows against its single point, and is then listed as a doubt."}, "known_errors": ["This sort of step hasn't been checked against measurements. Where 17 of our saddles' energies from the gas were set against experiments, mostly for small molecules on silicon and metals, r²SCAN+rVV10 was off by 0.38 eV on average (70% of their mean size), and too low in 16. On the same structures the error was 0.30 eV (55%) in rev-vdW-DF2, 0.28 eV (51%) in RPBE.", "In 94 random steps of this kind, a second search with two to four times the tries found a path more than 0.1 eV lower, or one with no barrier, in 6, where barriers averaged 1.0 eV. Six slower ones hadn't ended, and neither search can find a mechanism that wasn't among its routes.", "On our structures, mostly of non-metals, VASP's single points repeated 133 of r²SCAN+rVV10's barriers to 0.008 eV on average (1% of their mean size), and 159 reaction energies to 0.012 eV (1%). A finer k-mesh moved such values by under 0.01 eV on average (under 1%), and by 0.17 eV at most.", "Energies are electronic ones, extrapolated to no smearing, with no zero-point, thermal or entropy terms and no spin–orbit coupling. They hold for this slab and coverage, and the slab's size wasn't varied for this case."], "reacting_bonds": {"site_and_mechanism": "the molecule's H atom bonds to the surface group's C atom, and the rest of the molecule stays on the surface", "bonds_to_form": ["H92–C74"], "bonds_to_break": ["As78–H92", "Al8–C74"], "pairs_that_the_search_drew_together": ["As78–Al8"]}, "outcome": "One saddle was found on the path.", "values": [{"quantity": "barrier", "definition": "The energy of the saddle less that of the path's start.", "eV": {"r²SCAN+rVV10": 1.22, "HSE06-D3(BJ)": 1.28, "rev-vdW-DF2": 1.17, "RPBE": 1.25, "ωB97M-V": 1.5}, "agreement": "The slab's 4 methods with dispersion span 0.33 eV, or 27% of r²SCAN+rVV10's value.", "zero_point_term_to_add_eV": {"r²SCAN+rVV10": -0.07}}, {"quantity": "saddle's energy from the gas", "definition": "The energy of the saddle less that of the reactants apart. It's negative where the saddle lies below the gas's level.", "eV": {"r²SCAN+rVV10": -0.03, "HSE06-D3(BJ)": -0.25, "rev-vdW-DF2": 0.12, "RPBE": 0.94, "ωB97M-V": 0.18}, "agreement": "The slab's 4 methods with dispersion disagree on the sign, and span 0.43 eV."}, {"quantity": "reverse barrier", "definition": "The energy of the saddle less that of the path's end.", "eV": {"r²SCAN+rVV10": 1.01, "HSE06-D3(BJ)": 1.06, "rev-vdW-DF2": 1.12, "RPBE": 1.27, "ωB97M-V": 1.28}, "agreement": "The slab's 4 methods with dispersion span 0.27 eV, or 27% of r²SCAN+rVV10's value.", "zero_point_term_to_add_eV": {"r²SCAN+rVV10": -0.12}}, {"quantity": "adsorption energy", "definition": "The energy of the path's start less that of the reactants apart. It's negative where the gas binds, before it reacts. Only places near the reacting sites were searched.", "eV": {"r²SCAN+rVV10": -1.25, "HSE06-D3(BJ)": -1.54, "rev-vdW-DF2": -1.05, "RPBE": -0.32, "ωB97M-V": -1.32}, "agreement": "The slab's 4 methods with dispersion agree on the sign, and span 0.49 eV, or 39% of r²SCAN+rVV10's value. RPBE, without dispersion, has the same sign as r²SCAN+rVV10."}, {"quantity": "reaction energy", "definition": "The energy of the products apart less that of the reactants apart. It's negative where the step releases energy. The surface after was relaxed from this path's end, and may not be in its lowest form.", "eV": {"r²SCAN+rVV10": -0.82, "HSE06-D3(BJ)": -1.03, "rev-vdW-DF2": -0.82, "RPBE": -0.48, "ωB97M-V": -0.8}, "agreement": "The slab's 4 methods with dispersion agree on the sign, and span 0.23 eV, or 28% of r²SCAN+rVV10's value. RPBE, without dispersion, has the same sign as r²SCAN+rVV10."}, {"quantity": "reaction energy before anything leaves", "definition": "The energy of the path's end less that of the reactants apart.", "eV": {"r²SCAN+rVV10": -1.04, "HSE06-D3(BJ)": -1.31, "rev-vdW-DF2": -1.0, "RPBE": -0.34, "ωB97M-V": -1.09}, "agreement": "The slab's 4 methods with dispersion agree on the sign, and span 0.31 eV, or 30% of r²SCAN+rVV10's value. RPBE, without dispersion, has the same sign as r²SCAN+rVV10."}, {"quantity": "desorption energy of what leaves", "definition": "The energy of the products apart less that of the path's end. It includes the surface's relaxation afterwards, and no barrier to it was searched for.", "eV": {"r²SCAN+rVV10": 0.22, "HSE06-D3(BJ)": 0.29, "rev-vdW-DF2": 0.19, "RPBE": -0.14, "ωB97M-V": 0.3}, "agreement": "The slab's 4 methods with dispersion agree on the sign, and span 0.11 eV, or 50% of r²SCAN+rVV10's value. RPBE, without dispersion, has the opposite sign to r²SCAN+rVV10.", "zero_point_term_to_add_eV": {"r²SCAN+rVV10": -0.03}}], "rate_constants": {"about": "log₁₀ of rates in s⁻¹ over one saddle at one site, by harmonic transition-state theory. Each takes its method's energies, and r²SCAN+rVV10's quantum vibrations of the atoms that the zero-point terms cover, with those under 50 cm⁻¹ raised to that. The spread is that of the methods with dispersion. It isn't the whole error, since tunnelling, other paths, anharmonic motion and the other atoms' entropy are left out. None is given where a barrier is too low for the theory, or from a molecule that the method binds by under 3kT. They haven't been checked against measurements, and aren't rates of growth or etching.", "tables": [{"of": "From the path's start over the saddle. The molecule can desorb instead, so this doesn't rank gases by how readily they react.", "rates": [{"celsius": 400, "log10_per_second": {"r²SCAN+rVV10": 3.7, "HSE06-D3(BJ)": 3.2, "rev-vdW-DF2": 4.1, "RPBE": 3.4, "ωB97M-V": 1.5}, "spread_in_decades": 2.6}, {"celsius": 550, "log10_per_second": {"r²SCAN+rVV10": 5.3, "HSE06-D3(BJ)": 4.9, "rev-vdW-DF2": 5.6, "RPBE": 5.1, "ωB97M-V": 3.5}, "spread_in_decades": 2.1}, {"celsius": 700, "log10_per_second": {"r²SCAN+rVV10": 6.4, "HSE06-D3(BJ)": 6.1, "rev-vdW-DF2": 6.6, "RPBE": 6.2, "ωB97M-V": 4.9}, "spread_in_decades": 1.7}]}, {"of": "Backwards from the path's end over the saddle. The molecule can desorb instead, so this doesn't rank gases by how readily they react.", "rates": [{"celsius": 400, "log10_per_second": {"r²SCAN+rVV10": 3.8, "HSE06-D3(BJ)": 3.5, "rev-vdW-DF2": null, "RPBE": null, "ωB97M-V": 1.8}}, {"celsius": 550, "log10_per_second": {"r²SCAN+rVV10": null, "HSE06-D3(BJ)": 4.7, "rev-vdW-DF2": null, "RPBE": null, "ωB97M-V": 3.4}}, {"celsius": 700, "log10_per_second": {"r²SCAN+rVV10": null, "HSE06-D3(BJ)": 5.6, "rev-vdW-DF2": null, "RPBE": null, "ωB97M-V": 4.5}}]}]}, "states": {"about": "All of these are r²SCAN+rVV10's, unless a key names another method. An atom's number is its place in the cell, and a bonded neighbour is any atom within about 1.3 times the sum of the covalent radii, which at a saddle can be a mere contact. Energies count from the surface before the step, with any arriving gas far away. An imaginary wavenumber is from DFT's curvature along a direction that the optimiser's model gave, so its size is a lower limit. Stiff vibrations are the harmonic ones above 1300 cm⁻¹, of the atoms around the reacting bonds alone. A slab's gap and edges are those of the whole thin slab at its k-points, surface states and underside included, so they aren't the material's own. Those points omit Γ, so they can overstate even the slab's gap, and serve only to compare states. Where a molecule has no bound empty level, its LUMO is a state of its box. The dipole is the whole cell's, and is positive where its positive end is on top.", "in_order": [{"state": "the surface before the step", "is": "a minimum", "lengths_Å": {"Al8–C74": 1.96}, "stiff_vibrations_per_cm": [1437, 1439, 1943, 3003, 3085, 3089], "bonded_neighbours_Å": {"Al8": "C74 1.96, Sb5 2.68, Sb20 2.69, Sb4 2.77", "C74": "H75 1.09, H77 1.09, H76 1.09, Al8 1.96"}, "bader_charges_e": {"Al8": 2.02, "C74": -0.75}, "gap_eV": {"r²SCAN+rVV10": 1.49, "HSE06-D3(BJ)": 1.82}, "band_edges_from_the_vacuum_eV": {"r²SCAN+rVV10": {"highest_filled": -5.28, "lowest_empty": -3.79}, "HSE06-D3(BJ)": {"highest_filled": -5.45, "lowest_empty": -3.63}}, "dipole_e_Å": 0.18}, {"state": "the arriving gas", "is": "a molecule of AsC₄H₁₁", "lengths_Å": {"As78–H92": 1.52}, "stiff_vibrations_per_cm": [2159, 2173], "bonded_neighbours_Å": {"As78": "H93 1.52, H92 1.52, C79 2.01", "H92": "As78 1.52"}, "bader_charges_e": {"As78": 0.73, "H92": -0.27}, "homo_lumo_gap_eV": {"r²SCAN+rVV10": 5.76, "HSE06-D3(BJ)": 5.99}}, {"state": "the path's start", "is": "a minimum", "energy_eV": -1.25, "lengths_Å": {"H92–C74": 4.93, "As78–H92": 1.5, "Al8–C74": 1.97, "As78–Al8": 4.97}, "stiff_vibrations_per_cm": [1437, 1443, 1921, 2215, 2248, 2994, 3076, 3080], "bonded_neighbours_Å": {"Al8": "C74 1.97, Sb5 2.68, Sb20 2.69, Sb4 2.75", "C74": "H75 1.09, H77 1.09, H76 1.09, Al8 1.97", "As78": "H92 1.50, H93 1.50, C79 1.99, Al7 2.56", "H92": "As78 1.50"}, "bader_charges_e": {"Al8": 2.02, "C74": -0.74, "As78": 0.47, "H92": -0.2, "sum over the atoms from the gas": -0.03}, "gap_eV": {"r²SCAN+rVV10": 1.53, "HSE06-D3(BJ)": 1.86}, "dipole_e_Å": 0.85, "other_bonds_since_the_reactants": "Al7–As78 formed"}, {"state": "the saddle", "is": "a saddle", "energy_eV": -0.03, "lengths_Å": {"H92–C74": 1.42, "As78–H92": 1.86, "Al8–C74": 2.11, "As78–Al8": 3.85}, "angles_deg": {"As78–H92–C74": 160, "Al8–C74–H92": 79}, "imaginary_wavenumber_per_cm": 1120, "stiff_vibrations_per_cm": [1340, 1436, 1461, 1932, 2182, 2844, 3029, 3115], "bonded_neighbours_Å": {"Al8": "C74 2.11, Sb20 2.66, Sb5 2.67, Sb4 2.70", "C74": "H76 1.09, H75 1.09, H77 1.11, Al8 2.11", "As78": "H93 1.51, H92 1.86, C79 2.02, Al7 2.51", "H92": "As78 1.86"}, "bader_charges_e": {"Al8": 1.96, "C74": -0.67, "As78": -0.03, "H92": 0.17}, "gap_eV": {"r²SCAN+rVV10": 1.56, "HSE06-D3(BJ)": 1.9}, "dipole_e_Å": 0.67, "other_bonds_since_the_reactants": "Al7–As78 formed"}, {"state": "the path's end", "is": "a minimum", "energy_eV": -1.04, "lengths_Å": {"H92–C74": 1.1, "As78–H92": 3.95, "Al8–C74": 3.12, "As78–Al8": 5.45}, "bonded_neighbours_Å": {"Al8": "Sb5 2.61, Sb20 2.62, Sb4 2.66", "C74": "H77 1.09, H75 1.09, H76 1.09, H92 1.10", "As78": "H93 1.52, C79 2.03, Al7 2.47", "H92": "C74 1.10"}, "bader_charges_e": {"Al8": 1.71, "C74": -0.03, "As78": -0.14, "H92": -0.04}, "gap_eV": {"r²SCAN+rVV10": 1.37, "HSE06-D3(BJ)": 1.72}, "dipole_e_Å": 0.39, "other_bonds_since_the_reactants": "Al7–As78 formed"}, {"state": "the surface after the step", "is": "a minimum", "lengths_Å": {"As78–Al8": 5.5}, "stiff_vibrations_per_cm": [1939, 2128], "bonded_neighbours_Å": {"Al8": "Sb5 2.60, Sb20 2.61, Sb4 2.66", "As78": "H93 1.52, C79 2.03, Al7 2.47"}, "bader_charges_e": {"Al8": 1.68, "As78": -0.14}, "gap_eV": {"r²SCAN+rVV10": 1.32, "HSE06-D3(BJ)": 1.67}, "band_edges_from_the_vacuum_eV": {"r²SCAN+rVV10": {"highest_filled": -4.98, "lowest_empty": -3.67}, "HSE06-D3(BJ)": {"highest_filled": -5.19, "lowest_empty": -3.52}}, "dipole_e_Å": 0.31, "other_bonds_since_the_reactants": "Al7–As78 formed"}, {"state": "the leaving gas", "is": "a molecule of CH₄", "lengths_Å": {"H92–C74": 1.09}, "bonded_neighbours_Å": {"C74": "H92 1.09, H75 1.09, H76 1.09, H77 1.09", "H92": "C74 1.09"}, "bader_charges_e": {"C74": 0.02, "H92": -0.01}, "homo_lumo_gap_eV": {"r²SCAN+rVV10": 9.73, "HSE06-D3(BJ)": 10.18}}]}, "structures": {"about": "Positions in Å of the reacting groups and the atoms that hold them, with the vacuum along +z. The slab is periodic in its plane, so two bonded atoms may be printed a cell apart. The minima and saddles are r²SCAN+rVV10's.", "the path's start": "Sb4 2.23 4.64 15.95; Sb5 6.52 4.29 16.39; Al7 -0.16 5.88 15.90; Al8 4.55 6.09 16.23; Sb20 4.37 7.58 13.99; C74 4.42 7.16 17.87; H75 3.68 7.96 17.79; H76 4.15 6.53 18.73; H77 5.38 7.64 18.10; As78 0.08 7.34 17.98; C79 -0.93 6.99 19.66; C80 -0.61 5.56 20.10; H81 -1.15 5.34 21.03; H82 -0.91 4.83 19.36; H83 0.46 5.43 20.31; C84 -0.47 8.00 20.70; H85 -1.02 7.83 21.63; H86 0.59 7.92 20.92; H87 -0.68 9.03 20.38; C88 -2.41 7.15 19.35; H89 -2.99 6.98 20.27; H90 -2.64 8.16 19.00; H91 -2.75 6.43 18.60; H92 -0.23 8.80 17.77; H93 1.49 7.46 18.49", "the saddle": "Sb4 2.19 4.52 15.79; Sb5 6.49 4.35 16.40; Al7 -0.10 5.96 16.08; Al8 4.42 6.01 16.07; Sb20 4.34 7.62 13.95; C74 4.40 7.27 17.77; H75 4.09 8.31 17.91; H76 4.55 6.78 18.74; H77 5.42 7.41 17.36; As78 1.21 6.82 18.03; C79 0.50 7.71 19.70; C80 -0.57 6.79 20.29; H81 -0.97 7.25 21.20; H82 -1.41 6.65 19.60; H83 -0.18 5.81 20.55; C84 1.68 7.85 20.66; H85 1.33 8.29 21.60; H86 2.13 6.88 20.89; H87 2.45 8.50 20.24; C88 -0.09 9.06 19.36; H89 -0.47 9.54 20.28; H90 0.64 9.73 18.92; H91 -0.93 8.98 18.67; H92 3.02 7.00 17.61; H93 1.36 5.46 18.68", "the path's end": "Sb4 2.11 4.66 15.95; Sb5 6.56 4.29 16.40; Al7 -0.21 6.12 16.23; Al8 4.52 5.73 15.64; Sb20 4.36 7.68 13.89; C74 4.48 7.35 18.30; H75 4.12 8.05 19.05; H76 4.24 6.33 18.61; H77 5.56 7.47 18.18; As78 0.08 7.73 18.09; C79 -0.93 6.97 19.67; C80 -0.57 5.51 19.95; H81 -1.12 5.16 20.84; H82 -0.84 4.86 19.12; H83 0.50 5.40 20.15; C84 -0.54 7.84 20.86; H85 -1.08 7.51 21.75; H86 0.53 7.78 21.07; H87 -0.79 8.89 20.68; C88 -2.42 7.12 19.38; H89 -3.00 6.81 20.25; H90 -2.68 8.15 19.14; H91 -2.73 6.49 18.54; H92 3.97 7.61 17.37; H93 1.43 7.15 18.49"}, "run_times": ["relaxations with the learned potential PET-MAD and D3(BJ) (77 atoms): 35 s on 8 vCPUs (AMD EPYC).", "search for the step's paths with the learned potential PET-MAD and D3(BJ) (93 atoms): 2,828 s on 16 vCPUs (AMD EPYC).", "r²SCAN+rVV10 relaxation in our DFT code, with the learned potential PET-MAD choosing the steps, 5 runs (77 to 93 atoms): 92 to 201 s each on 16 vCPUs (AMD EPYC, Intel Xeon).", "r²SCAN+rVV10 single point in our DFT code, with a search for lower electronic states, 8 runs (77 to 93 atoms): 117 to 513 s each on 16 vCPUs (AMD EPYC, Intel Xeon).", "r²SCAN+rVV10 relaxation of a molecule in our DFT code, with the learned potential PET-MAD choosing the steps, 2 runs (5 to 16 atoms): 17 to 36 s each on 8 vCPUs (AMD EPYC).", "r²SCAN+rVV10 single point of a molecule in our DFT code, with a search for lower electronic states, 2 runs (5 to 16 atoms): 24 to 42 s each on 8 vCPUs (AMD EPYC, Intel Xeon).", "r²SCAN+rVV10 search for saddles and their ends in our DFT code, with the learned potential PET-MAD choosing the steps (93 atoms): 2,227 s on 16 vCPUs (AMD EPYC).", "rev-vdW-DF2 single point of a molecule in our DFT code, with a search for lower electronic states, 2 runs (5 to 16 atoms): 12 to 18 s each on 8 vCPUs (AMD EPYC).", "RPBE single point of a molecule in our DFT code, with a search for lower electronic states, 2 runs (5 to 16 atoms): 7 to 15 s each on 8 vCPUs (AMD EPYC).", "HSE06-D3(BJ) single point of a molecule in our DFT code, with a search for lower electronic states, 2 runs (5 to 16 atoms): 27 to 38 s each on 8 vCPUs (AMD EPYC, Intel Xeon).", "ωB97M-V single point of a molecule in our DFT code, with a search for lower electronic states, 2 runs (5 to 16 atoms): 60 to 107 s each on 8 vCPUs (AMD EPYC, Intel Xeon).", "rev-vdW-DF2 single point in our DFT code, with a search for lower electronic states (77 atoms): 74 s on 16 vCPUs (AMD EPYC).", "RPBE single point in our DFT code, with a search for lower electronic states (77 atoms): 112 s on 16 vCPUs (AMD EPYC).", "HSE06-D3(BJ) single point in our DFT code, with a search for lower electronic states (77 atoms): 23 s on one H100.", "ωB97M-V single point in our DFT code, with a search for lower electronic states (77 atoms): 77 s on one H100.", "rev-vdW-DF2 single points on 4 structures in our DFT code, with a search for lower electronic states (93 atoms): 455 s on 16 vCPUs (AMD EPYC).", "RPBE single points on 4 structures in our DFT code, with a search for lower electronic states (93 atoms): 924 s on 16 vCPUs (Intel Xeon).", "HSE06-D3(BJ) single points on 4 structures in our DFT code, with a search for lower electronic states (93 atoms): 98 s on one H100.", "ωB97M-V single points on 4 structures in our DFT code, with a search for lower electronic states (93 atoms): 318 s on one H100.", "r²SCAN+rVV10 force constants by finite differences in our DFT code, 5 runs (77 to 93 atoms): 761 to 2,001 s each on 16 vCPUs (AMD EPYC, Intel Xeon).", "r²SCAN+rVV10 force constants by finite differences in our DFT code, 2 runs (5 to 16 atoms): 74 to 183 s each on 8 vCPUs (AMD EPYC, Intel Xeon)."]}